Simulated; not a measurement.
{"formula": "MnFeAl2", "space_group": "I4/mmm", "property": "magnetic ground state among collinear orders", "method": {"name": "r²SCAN", "program": "dft", "known_error": "On metals of V to Ni other than oxides and halides in our tests, it told rightly whether a magnet has a net moment or is an antiferromagnet in 82 of 96, made strong magnets' net moments 14% too large on average, and gave moments to 13 of 22 that have no magnetic order. Its competing phases and elements may have used any of our builds. Put on one zero, their energies agreed within 0.13 meV per atom in nine of ten, but about one magnetic run in fifty ended in another state."}, "notes": ["The moments are spins alone, and a site's is that within a sphere whose radius is about 0.4 of its atom's shortest bond.", "Plain r²SCAN's moments in the antiferromagnetic metals that we tested were about right where the measured ones are large, but 1 to 2 μB too high where those are about 2 μB or less. Plain r²SCAN also gives moments, small or large, to many metals that have no magnetic order."], "caution": "Some of these results are doubtful; see the notes after them.", "values": {"magnetic_order": "antiferromagnetic", "kind_of_order_is_decided_in_this_method": true, "net_moment_μB_per_formula_unit": 0.0, "site_moments_μB": {"Mn": [3.24, -3.24], "Fe": [2.44, -2.44]}, "list_of_orders": [{"order": "the ground state's order (spins opposed in none of the Fe–Mn pairs at 2.70 Å and all at 3.66 Å)", "energy_meV_per_magnetic_atom": -26}, {"order": "parallel spins", "energy_meV_per_magnetic_atom": 0}, {"order": "spins opposed in 1/4 of the Fe–Mn pairs at 2.70 Å and all at 3.66 Å", "energy_meV_per_magnetic_atom": 51}, {"order": "spins opposed in 1/4 of the Fe–Mn pairs at 2.70 Å and half at 3.66 Å", "energy_meV_per_magnetic_atom": 74}, {"order": "spins opposed in all of the Fe–Mn pairs at 2.70 Å and none at 3.66 Å (1.9 μB on Fe)", "energy_meV_per_magnetic_atom": 98}]}, "measured": ["Measured on MnAl2Fe (alloy, Pm-3m): saturation moment per atom 0.4725 μB (5 K, vibrating sample magnetometry).", "Measured on MnAl2Fe (alloy, Pm-3m): saturation moment per atom 0.44 μB (2 K, SQUID)."], "structure": {"cell": {"a": 3.809, "c": 7.372}, "sites": [["Mn", "2a", 0, 0, 0], ["Fe", "2b", 0, 0, 0.5], ["Al", "4d", 0, 0.5, 0.25]], "relaxed_in": "r²SCAN", "starting_structure": "a calculated one from the Alexandria database"}, "ground_state": {"method": "r²SCAN", "program": "dft", "energy_above_hull_meV_per_atom": 0}, "notes_on_the_results": {"notes": ["By their coarse meshes of k-points, the list's energies can be several meV off.", "The crystal's relaxation began in space group Cmcm with 8 atoms in the primitive cell, and ended within 0.03 Å of the higher symmetry of space group I4/mmm.", "Spins are parallel out to 2.69 Å, and opposed in all of the Fe–Mn pairs at 3.69 Å and in none of the Fe–Fe pairs at 3.81 Å. The spins form alternating (001) layers, 3.7 Å apart.", "This is the lowest state found from 22 collinear starts. The list's distances and energies, per Mn or Fe atom, are from rougher runs with fewer k-points, on the structure relaxed from parallel spins. With the two compared states relaxed and with the full k-points, this state lies 29 meV per Mn or Fe atom below parallel spins. The list leaves out further states, from +81 up."]}}